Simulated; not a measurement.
{"formula": "Ag2HfF6", "space_group": "P2_1/c", "property": "orbital make-up of the electronic states", "method": {"name": "r²SCAN, with Löwdin's projections of the states", "program": "our DFT code", "known_error": "In our tests on 61 crystals, our DFT code and VASP agreed within 0.05 eV on a centre and 1 point on a share nine times in ten, but another choice of orbitals often changes a share by 10 to 60% of itself, and typically moves a centre by 0.1 eV, or by 0.3 for an early metal's d and 0.7 for a metal's p."}, "notes": ["Our DFT code projects the states on free atoms' orbitals, made orthogonal by Löwdin's method, and our own script averages over energy, so counts and shares are approximate.", "A shell's centre is the mean energy of the middle 80% of its filled states, over all its element's atoms, and its marks are the means around their 10% and 90% points. Its count includes its share of the bonds, so a formally empty shell has one too.", "What a shell has below the lowest energy that is counted, as in the 2s bands of N, O and F, is left out, so its count can be short.", "Energies are from the valence-band top, and states are counted down to −12 eV. A shell may have gaps between its marks, so its centre is a mean and needn't be a level. Weight in a distant band can pull a mark far out, and the centre too.", "The shares of the highest filled and the lowest empty state are means over any states that are degenerate with them. Those within 0.3 eV can differ, since a flatter band nearby can outweigh that state.", "These states are calculated without spin–orbit coupling, which would split Hf 5d.", "The remaining notes are on the crystal's structure and ground state.", "r²SCAN puts Cu's and Ag's filled d levels too high, so such a compound's gap is typically 1 to 2 eV too narrow, and can close."], "caution": "Some of these results are doubtful; see the notes after them.", "values": {"filled_shells": {"Ag 4d": {"electrons_per_atom": 10.0, "centre_eV": -0.6, "lower_mark_eV": -1.9, "upper_mark_eV": -0.2}, "Hf 5d": {"electrons_per_atom": 1.5, "centre_eV": -4.93, "lower_mark_eV": -5.4, "upper_mark_eV": -4.0}, "F 2p": {"electrons_per_atom": 5.6, "centre_eV": -3.94, "lower_mark_eV": -5.2, "upper_mark_eV": -2.7}}, "shares_within_0.3_eV_of_the_valence_band_top_percent": {"Ag 4d": 84, "F 2p": 15, "the rest": 1}, "shares_within_0.3_eV_of_the_conduction_band_bottom_percent": {"F 2p": 3, "the rest": 97}, "shares_of_the_highest_filled_state_percent": {"Ag 4d": 81, "F 2p": 18, "the rest": 1}, "shares_of_the_lowest_empty_state_percent": {"F 2p": 1, "the rest": 98}}, "structure": {"cell": {"a": 5.907, "b": 6.039, "c": 9.673, "beta": 118.43}, "sites": [["Ag", "4e", 0.3221, 0.0718, 0.7689], ["Hf", "2a", 0, 0, 0], ["F", "4e", 0.0386, 0.1036, 0.2068], ["F", "4e", 0.2427, 0.7522, 0.6068], ["F", "4e", 0.3122, 0.1788, 0.04]], "relaxed_in": "r²SCAN", "starting_structure": "a calculated one from the Alexandria database"}, "ground_state": {"method": "r²SCAN", "program": "our DFT code", "energy_above_hull_meV_per_atom": 74, "magnetic_order": "none"}, "notes_on_the_results": {"notes": ["The rest of the states lies in shells that aren't named, such as most elements' outer s, or in no orbital, as between the atoms. At the conduction-band bottom it is so large that the named shells are a poor description. Most metals' empty p shells aren't projected on, so their neighbours' counts and shares take in part of that weight.", "The remaining notes are on the crystal's structure and ground state.", "The crystal lies 74 meV per atom above another structure of this formula, one built by analogy with a form of K₂HfF₆, in space group C2/c."]}, "run_times": {"this_property": ["Our DFT code, r²SCAN single point with density of states (18 atoms, 60 k-points, 630-point k-mesh for the density of states): 66 s on 16 vCPUs (Intel Xeon)."]}}